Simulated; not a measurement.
{"formula": "La2AgCuO2S2", "space_group": "P-4m2", "property": "effective masses", "method": {"name": "r²SCAN without spin–orbit coupling or phonons, as the bare bands' conductivity masses, averaged over each edge's carriers at 300 K", "program": "The DFT code and BoltzTraP2 26.3.1", "known_error": "In our tests against HSE06 with spin–orbit coupling, r²SCAN's mean masses were 8% off for the electrons of 12 semiconductors and 13% off for the holes of nine, which were mostly too light."}, "notes": ["A carrier's mass is the harmonic mean over directions.", "The distance to the next band is the least at one k-point, among the states within 0.1 eV of the edge.", "The remaining notes are on the crystal's structure and ground state.", "r²SCAN binds monovalent Cu in oxides too weakly against divalent Cu and the metal, by about 0.1 eV for each Cu atom in our test against measurement. So it makes Cu₂O unstable against CuO and Cu, though the real one is stable.", "r²SCAN puts Cu's and Ag's filled d levels too high, so such a compound's gap is typically 0.6 to 1.1 eV too narrow, and can close."], "values": {"electron_mass_mₑ": 0.43, "electron_masses_by_direction_mₑ": {"in the ab plane": 0.38, "along c": 0.54}, "electron_density_of_states_mass_mₑ": 0.41, "effective_density_of_conduction_states_at_300_K_per_cm3": 6.5e+18, "conduction_bottom_at": "Γ", "distance_to_the_next_conduction_band_eV": 0.6, "hole_mass_mₑ": 1.1, "hole_masses_by_direction_mₑ": {"in the ab plane": 0.84, "along c": 2.8}, "hole_density_of_states_mass_mₑ": 2.1, "effective_density_of_valence_states_at_300_K_per_cm3": 7.8e+19, "valence_top_at": "Γ", "distance_to_the_next_valence_band_eV": 0.0}, "structure": {"cell": {"a": 4.03, "c": 8.827}, "sites": [["Ag", "1a", 0, 0, 0], ["La", "2g", 0, 0.5, 0.3586], ["Cu", "1b", 0.5, 0.5, 0], ["O", "1c", 0.5, 0.5, 0.5], ["O", "1d", 0, 0, 0.5], ["S", "2g", 0, 0.5, 0.8224]], "relaxed_in": "r²SCAN", "starting_structure": "a calculated one from the Open Quantum Materials Database"}, "ground_state": {"method": "r²SCAN", "program": "dft", "energy_above_hull_meV_per_atom": 33, "magnetic_order": "none"}, "notes_on_the_results": {"notes": ["Two bands meet at the valence top."]}, "run_times": {"this_property": ["r²SCAN single point with band energies, 4 runs (8 atoms, 64 k-points): from 15 s (bands at 50 k-points) to 30 s (bands at 140 k-points) on 4 vCPUs (AMD EPYC), summing to 93 s.", "r²SCAN single point with band energies, 2 runs (8 atoms, 64 k-points, bands at 320 k-points): 10 s each on 16 vCPUs (AMD EPYC).", "BoltzTraP2, band interpolation and Boltzmann transport (8 atoms, 3 bands, 340 irreducible k-points): 12 s on 4 vCPUs (AMD EPYC).", "Together these used 12 vCPU-minutes."]}}